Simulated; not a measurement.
{"formula": "K3Au3As2", "space_group": "R-3m", "property": "phonon spectrum", "method": {"name": "harmonic phonons by finite displacements in r²SCAN+rVV10", "program": "The DFT code for the forces and phonopy 4.13 for the interpolation, with our own scripts for the force constants and sums", "known_error": "In our tests of r²SCAN on insulators without moments, the highest optical frequency at Γ, without any longitudinal shift, was typically 1.3% from the measured one (91 crystals) and the entropy at 298 K 1.2% (62), with nine in ten within about 6 and 4%, but one soft polar mode was 30% too low."}, "notes": ["The force constants are from frozen waves at 4 distinct wavevectors, on a superlattice that is at least 12 Å across.", "The LO–TO splitting is from Born charges and ε∞ found by perturbation theory with r²SCAN.", "The optical frequencies at Γ are without the shift of the longitudinal modes.", "The sums over the modes are given whether or not the crystal survives to each temperature, and leave out anharmonicity and thermal expansion.", "An instability between the calculated wavevectors could be missed, as could a weak one to a uniform strain.", "The Debye temperature is that of a Debye spectrum with the same mean frequency, and can lie far from the usual one, which rests on the sound waves.", "The dispersion's lines are in the reciprocal axes of the conventional cell, and run from Γ up to the wave that doubles the primitive cell. A point with * is interpolated, which is least sure for the lowest branches, and can make a real mode imaginary. At ζ = 0 the longitudinal modes have their shift for that direction.", "Wavevectors q are in the reciprocal axes of the conventional cell.", "The values leave out spin–orbit coupling.", "The remaining notes are on the crystal's structure and ground state.", "With spin–orbit coupling a gap in r²SCAN+rVV10 is usually too narrow, so it needn't be nearer the real one than the gap without."], "caution": "The crystal's structure or ground state is in some doubt; see the notes after the results.", "values": {"has_imaginary_modes": false, "highest_frequency_cm-1": 240, "optical_frequencies_at_gamma_cm-1": [45, 45, 55, 70, 73, 73, 76, 76, 79, 107, 107, 122, 122, 123, 149, 152, 152, 181, 181, 220, 227], "highest_longitudinal_frequency_at_gamma_cm-1": 240, "frequencies_at_zone_boundary_cm-1": {"q = (0, 0, 3/2)": [22, 22, 42, 45, 45, 55, 68, 68, 76, 76, 87, 88, 113, 113, 119, 119, 124, 147, 151, 151, 184, 184, 222, 237], "q = (0, 1/2, 1)": [33, 33, 40, 43, 48, 52, 55, 63, 65, 72, 74, 77, 109, 111, 117, 120, 138, 148, 159, 169, 171, 179, 221, 225], "q = (1/2, 0, 1/2)": [35, 37, 38, 44, 52, 58, 59, 61, 62, 68, 71, 83, 113, 114, 115, 120, 125, 150, 156, 170, 174, 181, 222, 230]}, "dispersion_cm-1": {"(ζ, 0, 0)": {"ζ = 0": [0, 0, 0, 45, 46, 55, 70, 73, 75, 75, 79, 82, 107, 107, 122, 123, 124, 149, 152, 152, 181, 192, 220, 227], "ζ = 3/8*": [26, 31, 43, 43, 49, 52, 62, 63, 64, 71, 72, 81, 113, 113, 119, 121, 125, 148, 157, 163, 180, 180, 223, 227], "ζ = 3/4*": [26, 29, 38, 44, 44, 54, 67, 68, 71, 71, 75, 83, 111, 113, 120, 121, 124, 150, 153, 159, 182, 184, 218, 232], "ζ = 9/8*": [17, 24, 37, 45, 45, 55, 70, 71, 74, 75, 81, 84, 109, 114, 118, 122, 123, 151, 152, 154, 182, 185, 219, 235], "ζ = 3/2": [33, 33, 40, 43, 48, 52, 55, 63, 65, 72, 74, 77, 109, 111, 117, 120, 138, 148, 159, 169, 171, 179, 221, 225]}, "(ζ, ζ, 0)": {"ζ = 0": [0, 0, 0, 45, 46, 55, 70, 73, 75, 75, 79, 82, 107, 107, 122, 123, 124, 149, 152, 152, 181, 192, 220, 227], "ζ = 1/6*": [17, 26, 41, 43, 44, 55, 62, 67, 70, 72, 76, 77, 112, 113, 117, 121, 127, 148, 156, 159, 180, 185, 222, 227], "ζ = 1/4*": [25, 36, 41, 43, 50, 57, 58, 63, 66, 70, 73, 74, 113, 114, 116, 121, 129, 148, 157, 165, 178, 179, 224, 226], "ζ = 1/3*": [32, 36, 38, 49, 49, 50, 61, 63, 67, 69, 71, 71, 111, 113, 116, 123, 133, 149, 156, 170, 173, 178, 224, 225], "ζ = 1/2": [33, 33, 40, 43, 48, 52, 55, 63, 65, 72, 74, 77, 109, 111, 117, 120, 138, 148, 159, 169, 171, 179, 221, 225]}, "(0, 0, ζ)": {"ζ = 0": [0, 0, 0, 45, 45, 55, 73, 73, 75, 75, 79, 85, 107, 107, 122, 122, 135, 149, 152, 152, 181, 181, 220, 240], "ζ = 3/8*": [9, 9, 18, 45, 45, 55, 72, 72, 75, 75, 80, 86, 108, 108, 122, 122, 129, 152, 152, 152, 181, 181, 220, 240], "ζ = 3/4*": [16, 16, 32, 45, 45, 55, 70, 70, 76, 76, 82, 88, 111, 111, 121, 121, 122, 152, 152, 154, 182, 182, 220, 239], "ζ = 9/8*": [20, 20, 40, 45, 45, 55, 69, 69, 76, 76, 85, 90, 112, 112, 120, 120, 122, 150, 151, 151, 183, 183, 221, 238], "ζ = 3/2": [22, 22, 42, 45, 45, 55, 68, 68, 76, 76, 87, 88, 113, 113, 119, 119, 124, 147, 151, 151, 184, 184, 222, 237]}}, "density_of_states": {"bin_width_cm-1": 20, "percent_of_modes": [1, 10, 15, 22, 2, 13, 8, 10, 7, 4, 2, 7]}, "mean_frequency_cm-1": 105, "mean_frequency_by_element_cm-1": {"K": 105, "Au": 72, "As": 156}, "debye_temperature_of_the_mean_frequency_K": 202, "widest_gap_cm-1": 25, "branch_groups": [{"branches": 12, "range_cm-1": [0, 90], "kinetic_energy_percent": {"Au": 63, "K": 27, "As": 10}}, {"branches": 5, "range_cm-1": [107, 138], "kinetic_energy_percent": {"K": 92}}, {"branches": 5, "range_cm-1": [146, 192], "kinetic_energy_percent": {"As": 61, "K": 23, "Au": 16}}, {"branches": 2, "range_cm-1": [217, 240], "kinetic_energy_percent": {"As": 76, "Au": 22}}], "zero_point_energy_meV_per_atom": 19.6, "vibrational_free_energy_meV_per_atom": {"50 K": 18, "100 K": 9, "200 K": -22, "298 K": -65, "600 K": -240, "1000 K": -533}, "vibrational_entropy_J_per_K_mol_atoms": {"50 K": 9.9, "100 K": 21.7, "200 K": 37.0, "298 K": 46.6, "600 K": 63.7, "1000 K": 76.4}, "isochoric_heat_capacity_J_per_K_mol_atoms": {"50 K": 13.4, "100 K": 20.1, "200 K": 23.5, "298 K": 24.3, "600 K": 24.8, "1000 K": 24.9}, "isochoric_specific_heat_at_298_K_J_per_g_K": 0.226, "mean_on_site_force_constant_N_per_m": {"K": 28, "Au": 92, "As": 123}, "rms_displacement_along_one_axis_at_298_K_Å": {"K": 0.167, "Au": 0.141, "As": 0.131}, "rms_displacement_along_one_axis_at_0_K_Å": {"K": 0.068, "Au": 0.041, "As": 0.046}, "rms_displacement_by_axis_at_298_K_Å": {"K": {"c": 0.162, "perpendicular to c": 0.17}, "Au": {"c": 0.154, "perpendicular to c": 0.134}, "As": {"c": 0.116, "perpendicular to c": 0.137}}}, "structure": {"cell": {"a": 6.05, "c": 20.251}, "sites": [["K", "3a", 0, 0, 0], ["K", "6c", 0, 0, 0.4154], ["Au", "9d", 0.5, 0, 0.5], ["As", "6c", 0, 0, 0.2559]], "relaxed_in": "r²SCAN+rVV10", "starting_structure": "a calculated one, made by putting other elements into a structure from the Materials Project or the Crystallography Open Database and relaxing it with the learned potential PET-OMat"}, "ground_state": {"method": "r²SCAN+rVV10", "program": "dft", "energy_above_hull_meV_per_atom": 0, "magnetic_order": "none"}, "notes_on_the_results": {"notes": ["The zone's boundary is listed only where a wave doubles the cell. The softest mode there has 77% of its kinetic energy on Au and 17% on As, and moves the atoms mostly perpendicular to c.", "The remaining notes are on the crystal's structure and ground state.", "At its size, the gap in r²SCAN+rVV10 is typically 20 to 40% too narrow, by our tests, and can be under half the real one."]}, "run_times": {"this_property": ["r²SCAN+rVV10 single point (8 atoms, 128 k-points): 17 s on 4 vCPUs (Intel Xeon).", "r²SCAN+rVV10 single point, 31 runs: from 10 s (8 atoms, 128 k-points) to 47 s (16 atoms, 64 k-points) on 16 vCPUs (Intel Xeon), summing to 14 min.", "r²SCAN DFPT permittivity and Born charges with their ground state (8 atoms, 100 k-points, 400-point k-mesh for the density and further k-points of its own for the field's response): 1.9 min on 16 vCPUs (Intel Xeon).", "phonopy, phonon spectrum and thermal properties from given force constants (8 atoms): 2 s on 4 vCPUs (AMD EPYC).", "phonopy, phonon density of states from given force constants (8 atoms): 2 s on 4 vCPUs (AMD EPYC).", "phonopy, phonon dispersion from given force constants (8 atoms): 1 s on 4 vCPUs (AMD EPYC).", "Together these used 4.3 vCPU-hours."]}}